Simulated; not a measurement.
{"formula": "Na2Ta4O11", "space_group": "R-3c", "property": "point defect", "of": {"defect": "W on Ta's site", "site": ["Ta", "6b", 0, 0, 0]}, "method": {"name": "DD-RSH-CAM supercell at one k-point, with the atoms held where r²SCAN left them after a search in PBEsol, and corrected for its size, with a higher spin's energy counted from its closed shell's by a second code", "program": "VASP 6.6.1, with our DFT code for the band gap and the permittivities, our DFT code for the energy of a higher spin against its closed shell, and pydefect 0.10.1 for the correction", "known_error": "Seventeen donors' levels were 0.19 eV from measured ones on average, but the six deeper than 0.1 eV were 0.4 off and the worst 1.7. None of those checks against measurement had a state whose energy was counted from its closed shell's by a second code, as one is here."}, "notes": ["VASP then ran DD-RSH-CAM on five of the defect's structures and on the perfect cell, with the atoms held. Those are the states that were stable in r²SCAN or might become so, with any other spin that lay lowest in PBEsol but that neither of the two could hold, and the hybrid hasn't tested any other charge. The valence-band top is the perfect cell's highest level, moved by r²SCAN's step from its k-point to the true top, and the gap of 6.2 eV is DD-RSH-CAM's by our DFT code. These values leave out spin–orbit coupling, which narrows the ground state's gap by 0.13 eV. DD-RSH-CAM's share of exact exchange falls from 100% at short range to 21% at long range, which is the inverse of the crystal's electronic permittivity, and is half way between at 0.4 Å. Where a band edge is made of d levels whose shell isn't full, DD-RSH-CAM's gap can be far too wide: by 1 to 3 eV in the monoxides from MnO to NiO (Liu et al., 2020, J. Phys.: Condens. Matter 32, 015502). In our tests it is 0.7 eV too wide in TiO₂, whose shell is empty, and in LiCoO₂, whose cobalt has no moment, it is 6.5 eV where HSE06 gives 4.2.", "Where W has a partly filled d or f shell, its levels are less sure, since its structures and spins come from semilocal functionals, and a hybrid too can misplace such a shell.", "Spin–orbit coupling is left out, though it is strong in the 5d shell of W, so any level or spin that involves that shell is less sure.", "The remaining notes are on the crystal's structure and ground state.", "In a wide-gap oxide of Ti, V, Nb, Ta, Mo or W, the gap in r²SCAN is typically 0 to 15% below the measured edge of absorption, by our tests.", "With spin–orbit coupling a gap in r²SCAN is usually too narrow, so it needn't be nearer the real one than the gap without."], "caution": "Some of these results are doubtful; see the notes after them.", "values": {"host_band_gap_eV": 6.2, "stable_charges": [1, 0, -1, -2, -3], "transition_levels": [{"charges": "+1/0", "above_valence_band_eV": 4.26, "below_conduction_band_eV": 1.94}, {"charges": "0/-1", "above_valence_band_eV": 4.77, "below_conduction_band_eV": 1.43}, {"charges": "-1/-2", "above_valence_band_eV": 5.19, "below_conduction_band_eV": 1.01}, {"charges": "-2/-3", "above_valence_band_eV": 5.9, "below_conduction_band_eV": 0.3}]}, "structure": {"cell": {"a": 6.212, "c": 36.685}, "sites": [["Na", "12c", 0, 0, 0.1655], ["Ta", "6b", 0, 0, 0], ["Ta", "18e", 0.3633, 0, 0.25], ["O", "12c", 0, 0, 0.0939], ["O", "18e", 0.752, 0, 0.25], ["O", "36f", 0.0319, 0.2775, 0.5307]], "relaxed_in": "r²SCAN", "starting_structure": "a measured one from the Crystallography Open Database"}, "ground_state": {"method": "r²SCAN", "program": "our DFT code", "energy_above_hull_meV_per_atom": 0, "magnetic_order": "none"}, "notes_on_the_results": {"notes": ["Charges from +1 to −3 were calculated, in a supercell of 102 atoms whose images lie 10.8 Å apart. There, at one mean-value k-point, away from Γ, VASP relaxed 21 defect structures with PBEsol, and then, with r²SCAN, the best at each charge that the defect held. A relaxation stops, often at its first step in the second functional, once it is predicted to gain under 4 meV more in the first or 8 meV in the second, and that gain is counted. One that runs out of steps may have up to 50 meV left. The size correction (after Kumagai and Oba) uses a static permittivity of 43 to 75 by axis. Of two sites it is on the one that is lowest at a charge of +1, by 0.30 eV in PBEsol. Its other charges were started only there, and on another site its levels may differ.", "As the Fermi level rises through the gap, the defect's charge goes from +1 to 0, then −1, then −2, then −3. (+1/0) lies 4.26 eV above the valence-band top and 1.94 eV below the conduction-band bottom. (0/−1) lies 4.77 eV above the valence-band top and 1.43 eV below the conduction-band bottom. (−1/−2) lies 5.19 eV above the valence-band top and 1.01 eV below the conduction-band bottom. (−2/−3) lies 5.90 eV above the valence-band top and 0.30 eV below the conduction-band bottom.", "At a charge of +1, it has 6 O at 1.92 Å, where Ta had 6 O at 1.98 Å. At a charge of 0, with one unpaired electron and 82% of the atoms' spin on one W, it has 6 O at 1.91 to 2.00 Å, where Ta had 6 O at 1.98 Å. At a charge of −1, with two unpaired electrons and 83% of the atoms' spin on one W, it has 6 O at 1.99 Å, where Ta had 6 O at 1.98 Å. At a charge of −2, with three unpaired electrons and 78% of the atoms' spin on one W, it has 6 O at 2.04 Å, where Ta had 6 O at 1.98 Å. At a charge of −3, with two unpaired electrons and 76% of the atoms' spin on one W, it has 6 O at 2.05 to 2.13 Å, where Ta had 6 O at 1.98 Å, and lies 0.3 Å off the site.", "Where a closed shell's last filled and first empty orbitals lay close in energy and were at least partly localised, our DFT code relaxed it in r²SCAN both without spin and as a triplet. For the charge of −3, where they lay 0.16 eV apart, the triplet was then relaxed in VASP too, and there it lies 0.54 eV lower than the closed shell, and so takes its place. Our DFT code then ran DD-RSH-CAM on both spins, each held at its own structure in r²SCAN. The higher spin's energy is VASP's for the closed shell plus our DFT code's difference, and its atoms' spins are our DFT code's, by Hirshfeld's partition. In DD-RSH-CAM the triplet at −3 is 1.03 eV lower than the closed shell, and takes its place. No state with opposed spins and no net moment was sought.", "At a charge of −2, DD-RSH-CAM leaves a force of 1.3 eV/Å, net of any in the perfect cell, on an atom, so that state might gain up to some tenths of an eV by relaxing.", "Each charge's spin was chosen at a k-point that splits degenerate levels, and in PBEsol unless another came close there or a triplet was run as above, so a higher one may be the true one. Only the nearest neighbours are listed, so longer bonds may be left out.", "The remaining notes are on the crystal's structure and ground state.", "The ground state's band edges weren't searched for again with spin–orbit coupling, so its gap with that may be too wide."]}, "run_times": {"this_property": ["Our DFT code, r²SCAN DFPT permittivity and Born charges with their ground state (34 atoms, 32 k-points, further k-points of its own for the field's response): 20 s on 16 vCPUs (AMD EPYC).", "Our DFT code, RPA@r²SCAN dielectric matrix at one q-point with its ground state (34 atoms, 4 k-points, 1,705 empty bands, 150 eV screening cutoff): 1.8 min on 16 vCPUs (Intel Xeon).", "Our DFT code, DD-RSH-CAM single point (34 atoms, 16 k-points): 38 s on 16 vCPUs (AMD EPYC).", "Our DFT code, r²SCAN single point (34 atoms, 32 k-points): 26 s on 4 vCPUs (Intel Xeon).", "Our DFT code, HSE06 single point (34 atoms, 16 k-points): 34 s on 16 vCPUs (AMD EPYC).", "Our DFT code, r²SCAN single point with band energies (34 atoms, 50 k-points, bands at 4 k-points): 13 s on 4 vCPUs (AMD EPYC).", "Our DFT code, r²SCAN DFPT Γ-point phonons, permittivity and Born charges with their ground state (34 atoms, 32 k-points, further k-points of its own for the field's response): 93 s on 16 vCPUs (AMD EPYC).", "pydefect, finite-size charge corrections, 30 runs: 2 to 6 s each on 4 vCPUs, summing to 66 s.", "Our DFT code, r²SCAN relaxation of a supercell's atoms, to compare its spins, 2 runs (102 atoms, 1 k-point): 5.5 min (3 steps) and 20 min (spin-polarised, 5 steps) on 4 vCPUs (Intel Xeon).", "Our DFT code, DD-RSH-CAM single point of a supercell, to compare its spins, 2 runs (102 atoms, 1 k-point): 14 min (spin-polarised) and 22 min on 4 vCPUs (Intel Xeon).", "Its runs, timed or not, include those on the perfect crystal, and the semilocal search for the defect's structures."]}}